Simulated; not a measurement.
{"formula": "Sr5Au4Ge", "space_group": "P4/mmm", "property": "Mössbauer parameters", "of": {"nucleus": "197Au"}, "method": {"name": "r²SCAN", "program": "dft", "known_error": "Those of linear gold(I) were 11 to 38% too small, and those of square-planar gold(III) up to 1.9 mm/s off, most of all where the measured one is near zero."}, "notes": ["Spin–orbit coupling is left out, which can move the gradients at and beside Au. In our tests it moved some heavy elements' by next to nothing, and Bi's in Bi₂Se₃ by over half.", "The line was fitted to shifts from −1.47 to +2.45 mm/s, so one outside that range may be further off."], "caution": "Some of these results are doubtful; see the notes after them.", "structure": {"cell": {"a": 3.799, "c": 19.255}, "sites": [["Sr", "1a", 0, 0, 0], ["Sr", "2g", 0, 0, 0.1986], ["Sr", "2g", 0, 0, 0.3999], ["Au", "2h", 0.5, 0.5, 0.0977], ["Au", "2h", 0.5, 0.5, 0.2962], ["Ge", "1d", 0.5, 0.5, 0.5]], "relaxed_in": "r²SCAN", "starting_structure": "a guess, made by putting other elements into a known structure and scaling its cell"}, "values": {"sites": {"Au1": {"isomer_shift_mm_per_s": null, "quadrupole_splitting_mm_per_s": 0.39, "Vzz_1e21_V_per_m2": 3.66, "asymmetry": 0, "Vzz_axis": "along c"}, "Au2": {"isomer_shift_mm_per_s": null, "quadrupole_splitting_mm_per_s": 0.29, "Vzz_1e21_V_per_m2": 2.77, "asymmetry": 0, "Vzz_axis": "along c"}}}, "ground_state": {"method": "r²SCAN", "program": "dft", "energy_above_hull_meV_per_atom": 82, "magnetic_order": "none"}, "notes_on_the_results": {"notes": ["The parameters are for atoms at rest. Velocities are for the γ ray of 77.3 keV. The splitting has the sign of eQVzz, for the ground level's tabulated quadrupole moment Q of +547 mb (Stone, IAEA, INDC(NDS)-0833, 2021). A site's number counts its element's sites in the structure's order.", "At Au1 the isomer shift comes out as +6.96 mm/s.", "At Au1, a coarser mesh of k-points changes the quadrupole splitting by 0.07 mm/s.", "At Au2 the isomer shift comes out as +6.97 mm/s.", "At Au2, a coarser mesh of k-points changes the quadrupole splitting by 0.05 mm/s.", "By Löwdin's projections in the DFT code, Au1's d orbitals hold 9.71 electrons, and dxy + dx²−y² − (dxz + dyz)/2 − dz² is 0.00, with z along the axis of Vzz; Au2's d orbitals hold 9.72 electrons, and dxy + dx²−y² − (dxz + dyz)/2 − dz² is 0.00, with z along the axis of Vzz. These counts move charge from anions to cations, so they compare only between sites with like neighbours, and to about 0.03 electron. A positive imbalance makes Vzz more positive, but uneven p orbitals, which aren't counted, often outweigh it.", "The isomer shift is against a source in Pt, from the density at the nucleus by a straight line that is fitted to the measured shifts of 12 sites. It misses those by nearly a fifth of their range, so the shift isn't given as a value."]}, "run_times": {"this_property": ["r²SCAN single point with electric field gradients (10 atoms, 1,350 k-points): 2.7 min on 4 vCPUs (Intel Xeon).", "r²SCAN single point with electric field gradients on a coarser k-mesh as a check (10 atoms, 676 k-points): 65 s on 4 vCPUs (Intel Xeon).", "r²SCAN single point (10 atoms, 324 k-points): 29 s on 4 vCPUs (AMD EPYC).", "Together these used 17 vCPU-minutes."]}}